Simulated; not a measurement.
{"material": "amorphous SiO₂/largely crystalline HfO₂ with an oxide layer of 75% Ta and 25% Zr", "family": "dipole layers between amorphous silica and largely crystalline hafnia", "design": {"dopant": "Zr", "codopant": "Ta", "share": 75}, "added_cations_1e14_per_cm2": {"Ta": 5.44, "Zr": 1.81}, "method": "Learned potentials made this structure. NEP89 quenched the two films, and PET-MAD relaxed them, and then, with every mass set to 25 u, melted the middle of the stack at 5000 K, held it at 3200 K for 4.5 ps, cooled it to 1400 K in 9 ps and then to 100 K, and relaxed it. r²SCAN at 500 eV (PAW, Γ point, dipole correction) then relaxed it for up to 12 steps, towards 0.12 eV/Å. Atoms tagged 0 stayed where the potentials put them, and those tagged 2 moved as one body. The undoped stacks' and crystalline oxides' values were calculated beforehand in the DFT code, with the same PAW files. A threshold shift is the vacuum step of a blank, which is the same stack with a layer of HfO₂, less this stack's.", "check_against_measurements": "This method missed its check: for six elements, differences between mean shifts were 0.32 V off, where 0.25 was allowed and predicting no change gives 0.44. That supports a large change's direction, and not its size. The other quantities are unchecked. No measured shift was compared for Zr.", "limits": "There is no silicon channel, gate metal or fixed charge, and the layer was put at the interface by hand. The potentials have no explicit long-range electrostatics. PET-MAD's energies favour large dipoles more than r²SCAN's do, so it probably exaggerates differences between layers. The slab's free faces can set its gap. The melt's height is fixed by an assumed volume for each oxide, which the added thickness mostly repeats.", "note": "This is one small glass. Its step scatters from glass to glass by 0.6 to 1.2 V, depending on the layer, so only the mean of many is a prediction. A state's shares are as the DFT code divides it among the atoms, and another division would give other shares.", "zero_of_the_shifts": "The blank only adds HfO₂ to HfO₂, which should shift nothing, yet its vacuum step lies 0.26 ± 0.05 V from that of the stack with no layer, for an unknown cause. So the zero of these shifts is unsure by about that much, and those from the blank were mostly more negative than the measured ones. This layer's mean shift is negative from the blank and positive from the stack with no layer, so the calculation doesn't show which way it moves a threshold.", "threshold_shift_of_all_cells_V": {"mean": -0.092, "standard_error": 0.071, "cells": 126, "mean_from_the_stack_with_no_layer": 0.18}, "r2SCAN": {"vacuum_step_hafnia_less_silica_eV": -1.557, "slab_gap_eV": 4.136, "highest_filled_state_shares": {"O": 0.95, "Si": 0.0, "Hf": 0.05, "Ta": 0.0, "Zr": 0.0}, "lowest_empty_state_shares": {"O": 0.33, "Si": 0.02, "Hf": 0.05, "Ta": 0.55, "Zr": 0.05}, "threshold_shift_V": 0.641, "largest_force_left_eV_per_angstrom": 0.103, "dopants": {"Ta": {"effective_coordination_number": 4.85, "oxygen_bond_angstrom": 1.934, "share_of_its_oxygens_on_Si": 0.36, "share_of_its_oxygens_on_Hf": 0.5}, "Zr": {"effective_coordination_number": 4.41, "oxygen_bond_angstrom": 2.01, "share_of_its_oxygens_on_Si": 0.67, "share_of_its_oxygens_on_Hf": 0.11}}, "Si_O_Si_bridges": 37, "oxygens_on_one_Si": 22, "O_O_bonds": 0}, "structure_from_the_learned_potentials": {"cell_angstrom": [10.5, 10.5, 30.0], "elements": "O O O O O O O O O O Si O O Si O Si O Si Si Si O O Si O Si Si O O O O O O O O O Si Si Si Si O O O O Si Si Si Si O O O O O O Si O Si Si Si O Si Si O O O Si O O O O O O O O O Hf O O Hf O O O O Hf Hf O Hf Hf O O O O O O O Hf Hf Hf O O O Hf O O O O Hf O O O O O Hf Hf O O O O Hf O O O Hf Hf O O Hf Hf O O O Hf O Hf O O Hf Hf O Hf O Hf O O O O Ta O Ta O O O O O O O O O Ta O O Ta O Ta O O O O O Ta Zr Zr", "tags": "111111010110011001101100110001111110100000001100101011010100010101000000212212122222111121121111122112211112221212222211212122112222211111212211111111111111111111111111111", "positions_angstrom": [[0.875, 7.667, 12.055], [3.209, 9.153, 11.473], [8.317, 9.779, 10.244], [1.113, 2.467, 11.89], [10.043, 3.966, 10.49], [2.001, 4.69, 11.18], [4.453, 9.65, 6.908], [8.965, 8.702, 12.59], [8.537, 1.467, 6.459], [9.249, 6.367, 11.291], [2.266, 8.348, 12.552], [7.376, 3.233, 5.146], [0.946, 4.693, 7.148], [4.55, 2.474, 14.135], [5.499, 0.127, 10.727], [6.876, 3.673, 9.07], [5.668, 2.308, 6.671], [4.872, 9.311, 11.443], [1.094, 3.478, 10.599], [7.638, 4.477, 6.187], [7.564, 4.68, 10.129], [6.962, 2.113, 9.587], [7.037, 1.801, 5.932], [3.736, 7.984, 8.967], [0.963, 0.953, 16.759], [9.824, 10.094, 9.619], [4.227, 7.091, 6.56], [0.634, 2.072, 6.74], [2.06, 8.692, 7.041], [10.402, 10.428, 11.129], [3.079, 4.88, 17.158], [4.28, 5.799, 10.49], [5.281, 9.081, 13.002], [8.191, 0.725, 12.613], [9.609, 6.717, 13.954], [10.15, 5.696, 7.172], [8.566, 7.089, 15.165], [1.544, 3.213, 7.477], [5.978, 0.838, 9.318], [6.539, 0.26, 5.554], [0.088, 8.867, 8.874], [5.784, 6.479, 8.537], [7.687, 3.846, 7.685], [4.573, 2.698, 7.797], [4.417, 5.79, 16.965], [4.846, 7.044, 9.698], [0.469, 8.68, 7.292], [9.09, 5.178, 6.047], [5.59, 8.068, 10.685], [5.279, 3.87, 8.712], [4.572, 2.332, 15.772], [10.352, 9.984, 6.516], [3.747, 3.733, 13.516], [8.902, 10.07, 11.76], [9.738, 0.863, 8.646], [9.828, 7.33, 12.458], [5.798, 6.813, 6.93], [9.108, 5.226, 10.147], [4.536, 1.378, 8.753], [9.944, 0.983, 7.046], [3.575, 8.362, 7.378], [3.202, 7.111, 13.116], [6.461, 5.6, 6.1], [3.723, 1.167, 13.648], [6.073, 9.755, 6.771], [6.098, 2.389, 13.588], [9.519, 5.755, 8.665], [6.605, 8.215, 6.619], [3.15, 3.108, 7.136], [6.627, 10.364, 8.187], [1.504, 2.949, 9.065], [10.481, 7.232, 6.775], [4.692, 1.353, 23.036], [2.831, 5.291, 21.185], [1.19, 8.074, 24.426], [1.187, 9.328, 22.843], [2.573, 2.626, 20.523], [6.438, 5.49, 23.326], [2.354, 0.034, 16.889], [1.192, 6.602, 23.038], [6.438, 4.115, 24.796], [8.186, 9.33, 22.843], [9.939, 5.491, 23.326], [4.691, 2.822, 24.428], [5.923, 5.246, 17.423], [2.718, 1.081, 19.113], [2.998, 10.401, 14.933], [1.469, 2.222, 17.701], [8.189, 6.605, 23.036], [6.204, 2.688, 20.982], [1.22, 10.344, 19.22], [1.193, 4.077, 22.846], [5.227, 7.677, 20.015], [6.302, 0.247, 17.293], [5.043, 9.004, 17.404], [0.788, 3.615, 20.838], [5.794, 2.145, 17.378], [2.941, 1.675, 24.853], [2.939, 4.116, 24.804], [3.068, 8.089, 21.145], [10.082, 6.368, 19.438], [9.935, 1.676, 24.853], [2.941, 6.926, 24.854], [10.135, 7.955, 20.733], [9.996, 5.275, 21.155], [6.546, 6.282, 19.264], [9.079, 8.305, 16.128], [6.439, 9.366, 24.801], [8.19, 1.358, 23.027], [4.69, 6.605, 23.034], [4.455, 2.354, 18.844], [9.937, 0.24, 23.327], [4.452, 3.548, 20.66], [6.438, 6.924, 24.853], [9.939, 6.926, 24.852], [4.696, 9.329, 22.841], [4.687, 4.077, 22.845], [2.939, 0.24, 23.326], [1.581, 7.207, 19.354], [8.472, 10.03, 18.822], [1.188, 1.353, 23.043], [4.705, 9.464, 20.797], [4.691, 8.074, 24.426], [9.628, 2.648, 20.671], [2.94, 9.367, 24.795], [8.189, 2.824, 24.422], [7.885, 3.619, 20.598], [4.066, 7.145, 17.895], [8.19, 4.082, 22.84], [6.444, 1.673, 24.85], [8.189, 8.075, 24.427], [9.938, 4.118, 24.797], [6.442, 0.238, 23.325], [3.015, 0.134, 21.148], [0.9, 4.562, 19.116], [1.207, 9.154, 20.747], [8.442, 9.265, 20.668], [7.871, 0.318, 15.305], [1.189, 2.826, 24.43], [4.586, 6.384, 15.481], [2.94, 5.488, 23.33], [9.934, 9.367, 24.798], [6.544, 10.149, 21.122], [4.187, 10.074, 18.903], [1.23, 1.287, 15.118], [5.332, 7.419, 14.034], [9.826, 3.526, 16.978], [3.296, 6.671, 19.913], [7.262, 2.899, 15.935], [6.727, 5.328, 21.032], [9.353, 2.781, 14.016], [10.001, 10.384, 21.277], [1.914, 9.268, 13.824], [4.62, 5.189, 19.546], [8.099, 7.453, 19.688], [10.0, 0.313, 16.871], [7.115, 7.578, 14.586], [8.146, 4.179, 17.08], [5.519, 6.018, 12.928], [7.271, 3.003, 18.508], [8.242, 9.806, 17.002], [1.219, 4.197, 15.173], [1.138, 4.486, 17.098], [8.293, 5.714, 15.982], [0.245, 6.063, 17.31], [8.386, 5.107, 18.877], [4.452, 9.126, 15.527], [6.833, 8.283, 17.434], [7.785, 1.761, 14.172], [3.6, 5.301, 12.236], [0.831, 2.789, 13.839]]}, "structure_after_r2SCAN": {"cell_angstrom": [10.5, 10.5, 30.0], "elements": "O O O O O O O O O O Si O O Si O Si O Si Si Si O O Si O Si Si O O O O O O O O O Si Si Si Si O O O O Si Si Si Si O O O O O O Si O Si Si Si O Si Si O O O Si O O O O O O O O O Hf O O Hf O O O O Hf Hf O Hf Hf O O O O O O O Hf Hf Hf O O O Hf O O O O Hf O O O O O Hf Hf O O O O Hf O O O Hf Hf O O Hf Hf O O O Hf O Hf O O Hf Hf O Hf O Hf O O O O Ta O Ta O O O O O O O O O Ta O O Ta O Ta O O O O O Ta Zr Zr", "tags": "111111010110011001101100110001111110100000001100101011010100010101000000212212122222111121121111122112211112221212222211212122112222211111212211111111111111111111111111111", "positions_angstrom": [[1.006, 7.593, 11.998], [3.312, 9.103, 11.489], [8.359, 9.701, 10.249], [1.16, 2.3, 11.794], [10.07, 3.946, 10.502], [1.998, 4.579, 11.335], [4.453, 9.65, 6.908], [9.118, 8.645, 12.606], [8.537, 1.467, 6.459], [9.309, 6.357, 11.255], [2.374, 8.274, 12.546], [7.376, 3.233, 5.146], [0.946, 4.693, 7.148], [4.751, 2.37, 14.054], [5.543, 0.099, 10.716], [6.876, 3.673, 9.07], [5.668, 2.308, 6.671], [4.964, 9.269, 11.43], [1.106, 3.417, 10.607], [7.638, 4.477, 6.187], [7.582, 4.662, 10.135], [6.96, 2.113, 9.584], [7.037, 1.801, 5.932], [3.736, 7.984, 8.967], [1.214, 0.855, 16.674], [9.835, 10.087, 9.607], [4.227, 7.091, 6.56], [0.634, 2.072, 6.74], [2.06, 8.692, 7.041], [10.455, 10.39, 11.099], [3.344, 4.736, 17.06], [4.174, 5.8, 10.447], [5.435, 9.026, 12.967], [8.268, 0.653, 12.558], [9.797, 6.597, 13.883], [10.15, 5.696, 7.172], [8.764, 6.976, 15.092], [1.544, 3.213, 7.477], [5.978, 0.838, 9.318], [6.539, 0.26, 5.554], [0.088, 8.867, 8.874], [5.784, 6.479, 8.537], [7.687, 3.846, 7.685], [4.573, 2.698, 7.797], [4.68, 5.647, 16.863], [4.829, 7.028, 9.686], [0.469, 8.68, 7.292], [9.09, 5.178, 6.047], [5.635, 8.014, 10.66], [5.279, 3.87, 8.712], [4.79, 2.184, 15.687], [10.352, 9.984, 6.516], [3.915, 3.621, 13.462], [8.985, 9.985, 11.746], [9.738, 0.863, 8.646], [9.96, 7.27, 12.411], [5.798, 6.813, 6.93], [9.129, 5.2, 10.138], [4.536, 1.378, 8.753], [9.944, 0.983, 7.046], [3.575, 8.362, 7.378], [3.313, 7.047, 13.127], [6.461, 5.6, 6.1], [3.95, 1.052, 13.542], [6.073, 9.755, 6.771], [6.299, 2.356, 13.518], [9.519, 5.755, 8.665], [6.605, 8.215, 6.619], [3.15, 3.108, 7.136], [6.627, 10.364, 8.187], [1.504, 2.949, 9.065], [10.481, 7.232, 6.775], [4.991, 1.208, 22.911], [3.122, 5.149, 21.065], [1.489, 7.93, 24.301], [1.486, 9.183, 22.718], [2.847, 2.493, 20.423], [6.738, 5.345, 23.2], [2.611, -0.061, 16.789], [1.491, 6.458, 22.913], [6.737, 3.97, 24.671], [8.485, 9.185, 22.718], [10.238, 5.347, 23.201], [4.99, 2.678, 24.302], [6.182, 5.108, 17.307], [3.0, 0.946, 19.018], [3.217, 10.295, 14.84], [1.731, 2.115, 17.617], [8.488, 6.461, 22.911], [6.489, 2.56, 20.876], [1.51, 10.2, 19.098], [1.492, 3.932, 22.721], [5.519, 7.529, 19.919], [6.541, 0.121, 17.177], [5.298, 8.875, 17.28], [1.069, 3.486, 20.713], [6.051, 2.022, 17.28], [3.24, 1.53, 24.728], [3.238, 3.971, 24.679], [3.363, 7.956, 21.032], [10.37, 6.235, 19.317], [10.234, 1.532, 24.728], [3.24, 6.782, 24.729], [10.427, 7.82, 20.598], [10.292, 5.147, 21.04], [6.834, 6.159, 19.139], [9.307, 8.201, 16.018], [6.738, 9.222, 24.676], [8.489, 1.213, 22.902], [4.989, 6.46, 22.909], [4.733, 2.21, 18.755], [10.236, 0.096, 23.202], [4.732, 3.414, 20.545], [6.737, 6.779, 24.728], [10.238, 6.781, 24.727], [4.995, 9.184, 22.716], [4.986, 3.933, 22.72], [3.238, 0.096, 23.201], [1.881, 7.061, 19.234], [8.708, 9.929, 18.716], [1.488, 1.208, 22.918], [5.002, 9.322, 20.674], [4.99, 7.929, 24.3], [9.918, 2.518, 20.532], [3.239, 9.222, 24.67], [8.488, 2.68, 24.297], [8.167, 3.481, 20.483], [4.353, 7.002, 17.8], [8.489, 3.937, 22.715], [6.743, 1.528, 24.725], [8.488, 7.93, 24.302], [10.237, 3.973, 24.672], [6.741, 0.093, 23.2], [3.313, -0.001, 21.03], [1.163, 4.432, 18.993], [1.501, 9.012, 20.623], [8.737, 9.135, 20.542], [8.109, 0.239, 15.217], [1.488, 2.681, 24.305], [4.815, 6.235, 15.376], [3.239, 5.343, 23.205], [10.234, 9.223, 24.673], [6.833, 10.005, 21.006], [4.462, 9.927, 18.788], [1.474, 1.216, 15.04], [5.512, 7.328, 13.949], [10.096, 3.378, 16.856], [3.592, 6.536, 19.8], [7.486, 2.794, 15.858], [7.023, 5.199, 20.914], [9.574, 2.69, 13.943], [10.303, 10.238, 21.147], [2.018, 9.203, 13.808], [4.917, 5.044, 19.433], [8.389, 7.327, 19.556], [10.258, 0.199, 16.774], [7.304, 7.423, 14.496], [8.426, 4.05, 16.99], [5.625, 5.958, 12.788], [7.536, 2.868, 18.406], [8.493, 9.708, 16.892], [1.452, 4.128, 15.058], [1.402, 4.368, 16.981], [8.537, 5.609, 15.93], [0.519, 5.948, 17.192], [8.667, 4.97, 18.769], [4.642, 8.968, 15.427], [7.084, 8.161, 17.324], [7.987, 1.709, 14.11], [3.674, 5.236, 12.237], [1.054, 2.705, 13.744]]}, "run_times": ["melt and quench of 2 cells with the learned potential PET-MAD, 64 runs (171 atoms): 2,105 to 7,622 s each on 4 vCPUs (AMD EPYC, Intel Xeon).", "r²SCAN relaxation, 127 runs (171 atoms): 131 to 678 s each on 16 vCPUs (AMD EPYC, Intel Xeon).", "HSE06 single point, 4 runs (171 atoms): 549 to 724 s each on 16 vCPUs (AMD EPYC)."]}